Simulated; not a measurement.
{"formula": "Sr2Eu2Sb2O", "space_group": "I4/mmm", "property": "magnetic ground state among collinear orders", "method": {"name": "r²SCAN+rVV10", "program": "dft", "known_error": "On compounds whose moments are Eu's in our tests, it told rightly whether a magnet has a net moment or is an antiferromagnet in 40 of 65, gave a net moment to 25 of the 51 antiferromagnets, and gave moments to all 6 that have no magnetic order. Its competing phases and elements may have used any of our builds. Put on one zero, their energies agreed within 0.13 meV per atom in nine of ten, but about one magnetic run in fifty ended in another state."}, "notes": ["The moments are spins alone, and a site's is that within a sphere whose radius is about 0.4 of its atom's shortest bond.", "The values with spin–orbit coupling rest on a further run, with no atom moved and the spins started along c. All the others leave it out.", "The polarisation is averaged over about 0.1 eV.", "r²SCAN can make the volume of a compound of divalent Eu 5% too small."], "caution": "Some of these results are doubtful; see the notes after them.", "structure": {"cell": {"a": 4.884, "c": 17.082}, "sites": [["Sr", "4e", 0, 0, 0.1679], ["Eu", "4c", 0, 0.5, 0], ["Sb", "4e", 0, 0, 0.3645], ["O", "2a", 0, 0, 0]], "relaxed_in": "r²SCAN+rVV10", "starting_structure": "a calculated one, made by putting other elements into a structure from the Materials Project or the Crystallography Open Database and relaxing it with the learned potential PET-OMat"}, "values": {"magnetic_order": "ferromagnetic", "kind_of_order_is_decided_in_this_method": false, "net_moment_μB_per_formula_unit": 14.0, "magnetisation_T": 0.8, "site_moments_μB": {"Eu": 6.64, "Sb": -0.06, "O": -0.08}, "spin_polarisation_at_fermi_level_percent": 95, "with_spin_orbit": {"sizes_of_spin_moments_μB": {"Eu": 6.61}, "net_spin_moment_μB_per_formula_unit": 13.96}, "without_it_on_the_same_k_points": {"sizes_of_spin_moments_μB": {"Eu": 6.64}, "net_spin_moment_μB_per_formula_unit": 14.0}, "list_of_orders": [{"order": "parallel spins", "energy_meV_per_magnetic_atom": 0}, {"order": "spins opposed in none of the Eu–Eu pairs at 3.45 Å, none at 4.88 Å and all at 8.54 Å", "energy_meV_per_magnetic_atom": 0.2}, {"order": "spins opposed in 1/4 of the Eu–Eu pairs at 3.45 Å, half at 4.88 Å and none at 8.54 Å", "energy_meV_per_magnetic_atom": 25}, {"order": "spins opposed in half of the Eu–Eu pairs at 3.45 Å, half at 4.88 Å and half at 8.54 Å", "energy_meV_per_magnetic_atom": 39}, {"order": "spins opposed in half of the Eu–Eu pairs at 3.45 Å, all at 4.88 Å and none at 8.54 Å", "energy_meV_per_magnetic_atom": 40}]}, "ground_state": {"method": "r²SCAN+rVV10", "program": "dft", "energy_above_hull_meV_per_atom": 0}, "notes_on_the_results": {"notes": ["By their coarse meshes of k-points, the list's energies can be several meV off.", "The magnetic order is undecided, since the lowest states are too close to rank with confidence. One of them has opposed spins and no net moment, and the values are for another. The pairs that O bridges at over 140° are Eu–O–Eu at 4.88 Å (180°).", "This is the lowest state found from nine collinear starts. The list's distances and energies, per Eu, are from rougher runs with fewer k-points, on the structure relaxed from parallel spins. With the full k-points, and relaxed only where that promised a gain, the best other state lies 0.2 meV per Eu higher. The list leaves out further states, from +40 up.", "The minority spin has a gap of 1.29 eV, with the Fermi level within 0.05 eV of its upper edge. r²SCAN puts europium's filled 4f states too high, which often closes a gap, and then makes its magnetic order and spin polarisation unreliable. In that functional the crystal's electrons nearly fill whole bands, so the real one may well be a semiconductor.", "Spin–orbit coupling takes the ground state's density of states at the Fermi level from 0.07 to 0.40 per eV per atom.", "r²SCAN+rVV10 can choose the wrong magnetic order in a metal."]}}